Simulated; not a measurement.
{"formula": "PdPtAuIn", "space_group": "Pmmm", "property": "phonon-limited electrical resistivity", "method": {"name": "Harmonic phonons and their coupling to the electrons by linear response in r²SCAN, without spin–orbit coupling, and then the Boltzmann equation, whose result our own script scales to the converged plasma energy", "program": "dft", "known_error": "In our tests it gave 0.35 to 1.6 times the measured resistivities of 37 compounds, and typically 0.85 times."}, "notes": ["Pd and Pt are ordered here on sites with like surroundings, over which a real sample may mix them at random. The resistivity is the ordered model's. Scattering by disorder is left out, and can far outweigh the phonons', so the disordered alloy's may be many times higher.", "The mesh of phonons stands for a supercell 12 Å wide. The electrons' smearing of 0.4 eV, with which the phonons were calculated, can hide a weak charge-density wave. For the sums over the Fermi surface, the phonons and their coupling were interpolated onto a much denser mesh.", "The resistivity that is given without an axis is the inverse of the conductivity's mean over directions, the mean free path is a mean too, and the plasma energy a root mean square.", "Spin–orbit coupling is left out, which may matter with Pt and Au.", "In our tests on 20 superconductors, λ in r²SCAN was typically 1.5 times the value inferred from experiment."], "caution": "Some of these results are doubtful; see the notes after them.", "structure": {"cell": {"a": 3.884, "b": 4.135, "c": 4.154}, "sites": [["Pd", "1a", 0, 0, 0], ["Pt", "1g", 0, 0.5, 0.5], ["Au", "1f", 0.5, 0.5, 0], ["In", "1d", 0.5, 0, 0.5]], "relaxed_in": "r²SCAN", "starting_structure": "a calculated one from the Alexandria database"}, "values": {"resistivity_300K_microohm_cm": 11, "resistivity_by_axis_300K_microohm_cm": {"a": 8.0, "b": 12, "c": 14}, "resistivity_rise_300K_percent_per_K": 0.35, "resistivity_77K_microohm_cm": 2.2, "resistivity_of_8nm_wire_along_best_of_three_axes_300K_microohm_cm": 35, "current_weighted_mean_free_path_300K_nm": 26, "drude_lifetime_300K_fs": 31, "electronic_thermal_conductivity_by_wiedemann_franz_300K_W_per_m_K": 69, "plasma_energy_eV": 3.8, "plasma_energy_by_axis_eV": {"a": 4.5, "b": 3.6, "c": 3.3}, "root_mean_square_fermi_speed_1e6_m_per_s": 0.79, "states_of_both_spins_at_fermi_level_per_eV_per_atom": 0.15, "electron_phonon_coupling_lambda": 0.13, "transport_electron_phonon_coupling": 0.14, "phonon_energy_below_which_half_of_the_transport_coupling_lies_meV": 10, "phonon_energy_below_which_half_of_the_resistivity_at_77K_lies_meV": 9.8}, "ground_state": {"method": "r²SCAN", "program": "dft", "energy_above_hull_meV_per_atom": 0, "magnetic_order": "none"}, "notes_on_the_results": {"notes": ["In μΩ cm, the resistivity is 1207 times the transport coupling, λ_tr, over the square of the plasma energy in eV, times 0.98 for how fully 300 K excites the phonons, and times 0.97 for the rest: the current favours the states that scatter least, and the bands change within kT of the Fermi level. The rise with temperature and the value at 77 K are by Ziman's formula, which at 77 K lay 10 to 80% above the full Boltzmann equation in our tests.", "The wire is a square one along a, the best of three directions at right angles, whose walls scatter every electron diffusely. Wires in other directions may differ: in our two tests on cubic metals, they gave up to 7% more in NiAl, and about twice as much in ReO₃.", "The mean free path isn't scaled to the converged plasma energy, and its convergence with the mesh for the Fermi surface wasn't checked. With an eighth of the points on the mesh for the Fermi surface, the resistivity comes out 2% lower, and changes by up to 2% along single directions, and the wire's differs by under 1%. The full mesh's density of states is within 3% of the converged one. The phonons' own mesh wasn't refined. The phonons were calculated directly at none of the wavevectors that would double the primitive cell, so an instability there could be missed."]}, "run_times": {"this_property": ["r²SCAN single point (4 atoms, 128 k-points): 5 s on 4 vCPUs (Intel Xeon).", "r²SCAN relaxation (4 atoms, 588 k-points, 5 steps): 16 s on 4 vCPUs (Intel Xeon).", "r²SCAN relaxation (4 atoms, 3,168 k-points, 4 steps): 15 s on 16 vCPUs (Intel Xeon).", "r²SCAN DFPT electron–phonon coupling with its ground state, Boltzmann resistivity and Eliashberg equations (4 atoms, 9×9×9 k-mesh, 3×3×3 q-mesh, 22×22×22 fine k- and q-mesh): 6.8 min on 60 vCPUs (Intel Xeon).", "Together these used 6.9 vCPU-hours."]}}